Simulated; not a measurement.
{"formula": "CeS3", "space_group": "Cmcm", "property": "spin–orbit splittings at the band edges", "method": {"name": "r²SCAN with spin–orbit coupling", "program": "dft", "known_error": "In our tests on 11 semiconductors with no atom heavier than tellurium, r²SCAN's split-off energies were typically 5% under the measured ones (in Carrier and Wei, arXiv:cond-mat/0403409), while its gaps are usually too narrow, and its spin splittings have had only one test against measurement (Sakano et al., arXiv:1205.3005)."}, "notes": ["The bands, and so the gap, were made self-consistent with spin–orbit coupling, with no atom moved.", "The crystal has an inversion, which with time reversal keeps every level twofold, so no band's spins are split.", "Coordinates of k are in the reciprocal axes of the conventional cell.", "The remaining notes are on the crystal's structure and ground state.", "r²SCAN leaves the 4f electron of trivalent Ce at the Fermi level, which can make an insulator a metal. A partly filled 4f shell has several states in r²SCAN, and a calculation can end in one that is up to 0.1 eV per atom above the lowest."], "caution": "The crystal's structure or ground state is in some doubt; see the notes after the results.", "values": {"r²SCAN_gap_without_the_coupling_eV": 0.64, "r²SCAN_gap_with_the_coupling_eV": 0.53, "valence_top_at": "zone-boundary point k = (0, 1, 0)", "conduction_bottom_at": "near k = (0, 1, 0.42)", "valence_spin_splitting_meV": 0, "valence_spin_splitting_coefficient_α_eV_Å": 0, "conduction_spin_splitting_meV": 0, "conduction_spin_splitting_coefficient_α_eV_Å": 0}, "structure": {"cell": {"a": 5.424, "b": 18.162, "c": 4.043}, "sites": [["Ce", "4c", 0, 0.1748, 0.25], ["S", "4c", 0, 0.719, 0.25], ["S", "8g", 0.1894, 0.9149, 0.25]], "relaxed_in": "r²SCAN+rVV10", "starting_structure": "a calculated one from the Alexandria database"}, "ground_state": {"method": "r²SCAN+rVV10", "program": "dft", "energy_above_hull_meV_per_atom": 6, "magnetic_order": "none"}, "notes_on_the_results": {"notes": ["Without the coupling, neither edge is a threefold level that lies clear of the other bands, so no split-off energy is given.", "The remaining notes are on the crystal's structure and ground state.", "The crystal lies 6 meV per atom above another structure of this formula, one built by analogy with a form of US₃, in space group P2_1/m.", "At its size, the gap in r²SCAN+rVV10 is typically 20 to 40% too narrow, by our tests, and can be under half the real one.", "Its Ce comes out tetravalent, with no moment, which is doubtful in a compound without N, O, F or Cl: in our tests Ce was trivalent in all 30 such compounds that had a gap and a measured structure, though most of their formulas ask for that. So the real crystal, if it exists, may have moments on Ce, and then a narrower gap or none, whatever the method's usual error."]}, "run_times": {"this_property": ["r²SCAN single point, 2 runs (8 atoms): 6 s (48 k-points) and 9 s (192 k-points) on 4 vCPUs (AMD EPYC).", "r²SCAN single point with band energies (8 atoms, 120 k-points, bands at 128 k-points): 7 s on 16 vCPUs (AMD EPYC).", "r²SCAN single point with band energies (8 atoms, 120 k-points, bands at 11 k-points): 8 s on 4 vCPUs (AMD EPYC).", "r²SCAN+SOC single point with band energies (8 atoms, 80 k-points, with a search for the band edges over many further k-points): 10 s on 16 vCPUs (AMD EPYC).", "Together these used 6.1 vCPU-minutes."]}}